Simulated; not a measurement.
{"formula": "PuSBr", "space_group": "Pmmn", "property": "effective masses", "method": {"name": "r²SCAN+rVV10 without spin–orbit coupling or phonons, as the bare bands' conductivity masses, averaged over each edge's carriers at 300 K", "program": "The DFT code and BoltzTraP2 26.3.1"}, "notes": ["The layers lie in the ab plane.", "A carrier's mass is the harmonic mean over directions.", "The distance to the next band is the least at one k-point, among the states within 0.1 eV of the edge.", "Spin–orbit coupling splits a degenerate valence top, and can make the holes' density-of-states mass lighter.", "The moments are held in their order, which a real crystal may have lost at 300 K. Another order, even of nearly the same energy, can halve or double a heavy mass.", "Values are capped at 50 mₑ. A heavier mass is only rough, and the interpolation's noise can make it far too light.", "In reality an actinide's 5f bands are much changed by spin–orbit coupling and by correlation, which are left out, so the figures for any edge that is made of them are only a rough guide.", "The remaining notes are on the crystal's structure and ground state.", "A partly filled 5f shell has several states in r²SCAN, and a calculation can end in one that is up to 0.1 eV per atom above the lowest, with another gap and another ranking of the magnetic orders.", "r²SCAN puts the filled 5f levels of plutonium too high and the empty ones too low, so the real gap may be much wider than r²SCAN's.", "r²SCAN+rVV10 can choose the wrong magnetic order, or give one to a crystal that really has none."], "caution": "Some of these results are doubtful; see the notes after them.", "structure": {"origin_choice": 2, "cell": {"a": 4.287, "b": 5.427, "c": 7.749}, "sites": [["Pu", "2a", 0.25, 0.25, 0.1586], ["S", "2b", 0.25, 0.75, 0.0738], ["Br", "2b", 0.25, 0.75, 0.591]], "relaxed_in": "r²SCAN+rVV10", "starting_structure": "a calculated one, made by putting other elements into a structure from the Materials Project or the Crystallography Open Database and relaxing it with the learned potential PET-OMat"}, "values": {"electron_mass_mₑ": 7.8, "electron_masses_by_direction_mₑ": {"along b": 3.6, "along a": 9.1, "along c": "over 50"}, "electron_mass_within_layers_mₑ": 5.2, "electron_density_of_states_mass_mₑ": 11, "effective_density_of_conduction_states_at_300_K_per_cm3": 9.6e+20, "distance_to_the_next_conduction_band_of_its_spin_eV": 0.0, "hole_mass_mₑ": 23, "hole_masses_by_direction_mₑ": {"along b": 7.8, "along a": "over 50", "along c": "over 50"}, "hole_mass_within_layers_mₑ": 15, "hole_density_of_states_mass_mₑ": 25, "effective_density_of_valence_states_at_300_K_per_cm3": 3.2e+21, "distance_to_the_next_valence_band_of_its_spin_eV": 0.0}, "ground_state": {"method": "r²SCAN+rVV10", "program": "dft", "energy_above_hull_meV_per_atom": 51, "magnetic_order": "antiferromagnetic"}, "notes_on_the_results": {"notes": ["Electrons: 3.63 mₑ along b, 9.06 along a and 3500 along c, with a harmonic mean of 7.76. Within the layers the mass runs from 3.63 mₑ along b to 9.06 along a, with a harmonic mean of 5.18. Their density-of-states mass, with all bands and valleys, is 11.4 mₑ. Two bands of one spin meet at the edge, to within 5 meV.", "Holes: 7.81 mₑ along b, 320 along a and 800 along c, with a harmonic mean of 22.7. Within the layers the mass runs from 7.81 mₑ along b to 320 along a, with a harmonic mean of 15.3, or 13.5 with the heavier counted as 50. Their density-of-states mass, with all bands and valleys, is 25.5 mₑ. Two bands of one spin meet at the edge, to within 5 meV.", "HSE06 puts a band edge in another valley, so the masses may differ from these.", "The gap of these bands, 0.72 eV, is well under HSE06's, 2.66, so their edges may be other states than the real ones, or have other shapes.", "The magnetic cell is twice as large as the crystal's primitive cell. That folds the bands, so the next band can be the same one, brought from another wavevector.", "The remaining notes are on the crystal's structure and ground state.", "The crystal's relaxation moved far from the starting structure.", "The ground state's moments on plutonium are the spins alone, without the orbital moments that spin–orbit coupling brings. The real moments on plutonium, and their order, may be quite different, or they may vanish.", "Against the structure on which the magnetic orders were first compared, the lowest one's relaxation strains the crystal by up to 1.2% and shifts atoms by up to 0.05 Å."], "on_the_method": {"known_error": "We have no test on magnets or on bands as narrow as its electrons' and holes', whose masses depend strongly on the functional, and whose real carriers often hop as small polarons."}}, "run_times": {"this_property": ["r²SCAN+rVV10 single point with band energies, 6 runs (12 atoms, 112 k-points, spin-polarised): from 36 s (bands at 36 k-points) to 97 s (bands at 192 k-points) on 16 vCPUs, summing to 6.3 min.", "BoltzTraP2, band interpolation and Boltzmann transport (12 atoms, 24 bands, 231 irreducible k-points): 11 s on 4 vCPUs (AMD EPYC).", "Together these used 1.7 vCPU-hours."]}}